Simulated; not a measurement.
{"formula": "Rb5HCl4", "space_group": "Immm", "property": "refractive index and optical absorption", "method": {"name": "r²SCAN+rVV10 by independent particles, moved to HSE06's gap, without excitons, local fields, phonons or spin–orbit coupling", "program": "dft", "known_error": "In our tests on 54 crystals with direct gaps over 1.2 eV, it missed the refractive index measured below the gap by 3% on average, while Abbe numbers were about a quarter too high, and absorption near the edge was often only half the measured."}, "notes": ["The onsets rest on HSE06's gap, which is too narrow in such halides, and leave out excitons, which lower a real edge and so take back part of that error. In our tests on five, that gap lay from 1.5 eV under the measured edge of absorption to 0.3 above it.", "Coordinates of k are in the reciprocal axes of the conventional cell.", "The remaining notes are on the crystal's structure and ground state.", "The gap in r²SCAN+rVV10 is typically 20 to 30% too narrow, by our tests."], "structure": {"cell": {"a": 4.548, "b": 6.491, "c": 22.847}, "sites": [["Rb", "2a", 0, 0, 0], ["Rb", "4i", 0, 0, 0.2022], ["Rb", "4i", 0, 0, 0.4088], ["H", "2d", 0.5, 0, 0.5], ["Cl", "4j", 0.5, 0, 0.0999], ["Cl", "4j", 0.5, 0, 0.3048]], "relaxed_in": "r²SCAN+rVV10", "starting_structure": "a calculated one from the Alexandria database"}, "values": {"refractive_index_at_long_wavelengths": 1.56, "electronic_permittivity": 2.42, "refractive_index_at_589_nm": 1.58, "birefringence_at_long_wavelengths": 0.003, "birefringence_at_589_nm": 0.005, "abbe_number": 36, "onset_of_direct_absorption_at_1_per_μm_eV": 4.92, "onset_above_band_gap_eV": 0.48, "onset_of_direct_absorption_at_10_per_μm_eV": 5.11, "direct_absorption_at_589_nm_per_μm": 0, "efficiency_of_an_ideal_solar_cell_0.5_μm_thick_by_direct_absorption_percent": 0.0}, "ground_state": {"method": "r²SCAN+rVV10", "program": "dft", "energy_above_hull_meV_per_atom": 13, "magnetic_order": "none"}, "notes_on_the_results": {"notes": ["Every transition is moved up by 0.68 eV, which makes the least direct gap 4.90 eV, as in HSE06. The band gap in HSE06 is 4.44 eV, and without phonons nothing is absorbed between the two.", "The transition across r²SCAN+rVV10's least direct gap, at the zone-boundary point k = (0, 0, 1), is allowed: its Kane energy 2|p|²/m is 1.00 eV, as a mean over polarisations (0.00 along a, 0.00 along b and 3.0 along c).", "Some polarisation reaches 1 per μm at 4.90 eV, and at 5.13 eV all of them do, a spread of 0.22 eV. By axis, it is first reached at 5.13 eV along a, 5.03 eV along b and 4.90 eV along c.", "Up to 12 eV, the mean ε₂, smoothed by 0.1 eV, has peaks of 1.4 at 5.7 eV, 2.5 at 8.9 eV and 3.1 at 11.5 eV."]}, "run_times": {"this_property": ["HSE06 single point with band energies (10 atoms, 15 k-points, bands at 6 k-points): 15 s on 16 vCPUs (Intel Xeon).", "r²SCAN+rVV10 single point with independent-particle optics (10 atoms, 64 k-points, 96 bands, k·p interpolation between the k-points): 92 s on 4 vCPUs (Intel Xeon).", "r²SCAN+rVV10 single point with independent-particle optics (10 atoms, 64 k-points, 1 k-point for the optics, 28 empty bands): 45 s on 4 vCPUs (Intel Xeon).", "Together these used 13 vCPU-minutes."]}}